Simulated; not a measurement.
{"formula": "PbFeZr(PO4)3", "space_group": "R3c", "property": "relaxed structure and formation energy", "method": {"name": "r²SCAN+U (U = 2.5 eV on Fe)", "program": "our DFT code", "known_error": "On oxides and halides with a U in our tests, it missed measured formation enthalpies by 0.03 eV per atom and volumes by 1% on average. Its competing phases and elements may have used any of our builds. Put on one zero, their energies agreed within 0.13 meV per atom in nine of ten, but about one magnetic run in fifty ended in another state."}, "notes": ["A learned potential took the relaxation's first steps, and DFT finished it. No distortion of lower symmetry was looked for, except any that an order of spins or orbitals brings, so the crystal may be unstable against one.", "The values with spin–orbit coupling rest on a further run, with no atom moved and the spins started along c. All the others leave it out. In our tests on six compounds, our DFT code and VASP differed by 0.01 eV per atom on average in the coupling's effect on the formation energy.", "The hull is built from a list of measured and predicted phases of these elements, in the same method. Most of those were relaxed by a learned potential and then loosely by DFT, which in a few left the potential's cell as it was.", "The energies of the metals with a U, and of O₂, F₂ and Cl₂, each have a shift that is fitted to measured formation enthalpies.", "A label such as O1 counts that element's sites, in the structure's order.", "Our list of phases has no other structure of this formula, so none was compared.", "The relaxed crystal is itself among the listed phases, one from the Materials Project.", "In our tests on oxides, the gap in r²SCAN with a U missed measured ones by 0.5 eV on average, and was about as often too wide as too narrow.", "r²SCAN+U can choose the wrong magnetic order, or give one to a crystal that really has none."], "structure": {"cell": {"a": 8.69, "c": 23.378}, "sites": [["Pb", "6a", 0, 0, 0.0013], ["Fe", "6a", 0, 0, 0.1418], ["Zr", "6a", 0, 0, 0.3405], ["P", "18b", 0.0119, 0.2934, 0.236], ["O", "18b", 0.0168, 0.1994, 0.8938], ["O", "18b", 0.0464, 0.2127, 0.183], ["O", "18b", 0.1516, 0.4625, 0.9566], ["O", "18b", 0.1779, 0.478, 0.2451]], "relaxed_in": "r²SCAN+U (U = 2.5 eV on Fe)", "before_relaxation": {"source": "a calculated one from the Materials Project", "space_group": "R3c", "cell": {"a": 8.783, "c": 23.572}, "sites": [["Pb", "6a", 0, 0, 0], ["Fe", "6a", 0, 0, 0.1409], ["Zr", "6a", 0, 0, 0.3414], ["P", "18b", 0.015, 0.2924, 0.2359], ["O", "18b", 0.0153, 0.2021, 0.8939], ["O", "18b", 0.0483, 0.2118, 0.1831], ["O", "18b", 0.1522, 0.4652, 0.9566], ["O", "18b", 0.1832, 0.4753, 0.2446]]}}, "values": {"formation_energy_eV_per_atom": -2.587, "energy_above_hull_meV_per_atom": 0, "band_gap_eV": 2.78, "gap_is_direct": true, "least_direct_gap_eV": 2.78, "density_g_per_cm3": 4.17, "volume_Å3_per_atom": 14.16, "magnetic_order": "antiferromagnetic", "kind_of_order_is_decided_in_this_method": true, "net_moment_μB_per_formula_unit": 0.0, "formation_energy_with_spin_orbit_eV_per_atom": -2.568, "band_gap_with_spin_orbit_eV": 2.76, "dimensions_of_bonding": 3, "is_polar": true, "nearest_neighbours_Å": {"P–O": 1.53, "Fe–O": 1.94, "Zr–O": 2.06, "Pb–O": 2.36}, "neighbours": {"Pb": "6 O (3 at 2.36 and 3 at 3.01 Å) [3 more O at 3.47 Å]", "Fe": "6 O (3 at 1.94 and 3 at 2.12 Å) [FeO₆ octahedron, angles 77 to 97°]", "Zr": "6 O (3 at 2.06 and 3 at 2.08 Å) [ZrO₆ octahedron]", "P": "4 O (2 at 1.53 and 2 at 1.54 Å)", "O1": "1 P at 1.54 Å, 1 Zr at 2.08 Å (P–O–Zr 151°) and 1 Pb at 3.01 Å", "O2": "1 P at 1.53 Å and 1 Fe at 1.94 Å (P–O–Fe 148°)", "O3": "1 P at 1.53 Å and 1 Zr at 2.06 Å (P–O–Zr 154°)", "O4": "1 P at 1.54 Å, 1 Fe at 2.12 Å and 1 Pb at 2.36 Å"}, "shortest_distances_of_other_pairs_Å": {"Pb–Fe": 3.29, "Pb–Zr": 3.76}, "lowest_mixture_of_other_formulas": [{"formula": "PbZr4(PO4)6", "space_group": "R-3", "share_of_atoms": 0.486, "formation_energy_eV_per_atom": -2.994, "structure_is_by_analogy": true}, {"formula": "Pb3Fe2(PO4)4", "space_group": "P2_1/c", "share_of_atoms": 0.232, "formation_energy_eV_per_atom": -2.203, "structure_is_from": "the Materials Project"}, {"formula": "PbFe3O(PO4)3", "space_group": "P2_1/m", "share_of_atoms": 0.185, "formation_energy_eV_per_atom": -2.161, "structure_is_from": "the Materials Project"}, {"formula": "PbFe2(P2O7)2", "space_group": "P-1", "share_of_atoms": 0.097, "formation_energy_eV_per_atom": -2.263, "structure_is_from": "the Materials Project"}], "energy_above_that_mixture_meV_per_atom": -1}, "notes_on_the_results": {"notes": ["Through its 6 O, Pb shares faces with 1 Fe and 1 Zr, and corners with 6 P. Through its 6 O, Fe shares a face with 1 Pb, and corners with 6 P. Through its 6 O, Zr shares a face with 1 Pb, and corners with 6 P. Through its 4 O, P shares corners with 2 Pb, 2 Fe and 2 Zr.", "The formation energy is relative to fcc Pb, Fe's fitted energy, ω-Zr (not its usual form), black P (measured enthalpies usually start from red P or else from white P, which lies higher) and O₂'s fitted energy.", "Occupations of the d shells' natural orbitals, out of 1 for each spin, with U = 2.5 eV on Fe: Fe, majority 1.00, 0.99 × 4 and minority 0.21 × 2, 0.10 × 2, 0.08.", "The band gap is direct, at Γ. The conduction bands are as low at a point near k = (0.13, 0.27, 0.17), to within 0.01 eV. Here k is in the reciprocal axes of the conventional cell."]}, "run_times": {"relaxation_and_ground_state": ["The learned potential PET-OMat, first guess at the structure, which DFT may not use (36 atoms): 15 s on 4 vCPUs (Intel Xeon).", "Our DFT code, r²SCAN+U single point, 3 runs (36 atoms, 25 k-points, spin-polarised): from 48 s to 62 s on 4 vCPUs (Intel Xeon), summing to 2.6 min.", "Our DFT code, r²SCAN+U single point, 8 runs (spin-polarised): from 12 s (36 atoms, 25 k-points, light settings) to 65 s (72 atoms, 18 k-points, light settings) on 16 vCPUs (Intel Xeon), summing to 5.5 min.", "Our DFT code, r²SCAN+U relaxation (36 atoms, 25 k-points, spin-polarised, 6 steps): 38 s on 16 vCPUs (Intel Xeon).", "Our DFT code, r²SCAN+U single point (36 atoms, 25 k-points, light settings): 54 s on 4 vCPUs (Intel Xeon).", "Our DFT code, r²SCAN+U single point with band energies, 3 runs (36 atoms, spin-polarised): from 32 s (16 k-points, bands at 13 k-points) to 81 s (108 k-points, bands at 35 k-points) on 16 vCPUs (Intel Xeon), summing to 2.9 min.", "Our DFT code, r²SCAN+U+SOC single point with band energies (36 atoms, 16 k-points, bands at 13 k-points): 44 s on 16 vCPUs (Intel Xeon).", "Together these used 2.8 vCPU-hours."]}}